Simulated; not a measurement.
{"formula": "CuCoMnO4", "space_group": "P4_122", "property": "band gap", "method": {"name": "HSE06, without phonons or spin–orbit coupling", "program": "dft", "known_error": "In our tests on 44 magnetic insulators of 3d metals, HSE06 missed the measured gap, mostly an edge of absorption, by 0.7 eV on average, and was usually too wide."}, "notes": ["The least direct gap is taken within one spin.", "If this gap lies between the filled and the empty d levels of Co, HSE06 may overstate it, since in pyrite it sets such levels over 1 eV farther apart than GW does (Zhang and Jiang, 2021, Front. Chem. 9, 747972).", "HSE06's band edges were sought on its k-mesh, at points where the ground state's bands lie at or near their edges, and where its own levels pointed to a narrower gap. So a place that symmetry doesn't fix is usually taken from those bands, and is only rough.", "HSE06 can hold up moments and open a false gap in a compound that is really a metal, as many with one d electron or a mixed valence are.", "Coordinates of k are in the reciprocal axes of the conventional cell.", "The remaining notes are on the crystal's structure and ground state.", "r²SCAN binds monovalent Cu in oxides too weakly against divalent Cu and the metal, by about 0.1 eV for each Cu atom in our test against measurement. So it makes Cu₂O unstable against CuO and Cu, though the real one is stable.", "r²SCAN+U can choose the wrong magnetic order, or give one to a crystal that really has none."], "structure": {"cell": {"a": 5.769, "c": 8.186}, "sites": [["Cu", "4c", 0.2489, 0.2489, 0.375], ["Co", "4a", 0, 0.2471, 0], ["Mn", "4b", 0.5, 0.244, 0], ["O", "8d", 0.0257, 0.2473, 0.7653], ["O", "8d", 0.2486, 0.472, 0.987]], "relaxed_in": "r²SCAN+U (U = 2.3 eV on Co and 1.7 eV on Mn)", "starting_structure": "a calculated one from the Open Quantum Materials Database"}, "values": {"band_gap_eV": 0.9, "gap_type": "indirect", "valence_top_at": "Γ", "conduction_bottom_at": "M", "least_direct_gap_eV": 0.95, "least_direct_gap_at": "near k = (0, 0, 0.19)", "sizes_of_the_largest_moments_within_atomic_spheres_μB": {"Mn": 2.91, "Cu": 0.16}}, "ground_state": {"method": "r²SCAN+U", "program": "dft", "energy_above_hull_meV_per_atom": 40, "band_gap_eV": 0.19, "magnetic_order": "ferrimagnetic"}, "notes_on_the_results": {"notes": ["Both edges belong to the majority spin."]}, "run_times": {"this_property": ["HSE06 single point with band energies, 3 runs (28 atoms, 32 k-points, bands at 5 k-points, spin-polarised): 2.1 to 2.9 min each on 16 vCPUs (AMD EPYC), summing to 7.2 min.", "PBEsol+U single point, 6 runs (28 atoms, 8 k-points, spin-polarised): 9 to 15 s each on 4 vCPUs (AMD EPYC), summing to 73 s.", "PBEsol+U search for the lowest filling of the orbitals (28 atoms, 8 k-points, spin-polarised, light settings): 1.9 min on 4 vCPUs (AMD EPYC).", "Together these used 2.1 vCPU-hours."]}}